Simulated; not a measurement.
{"formula": "Na3B3O5(OH)2", "space_group": "Pnma", "property": "electric field gradients and quadrupole couplings", "method": {"name": "r²SCAN", "program": "dft", "known_error": "In our tests on 74 crystals, 83 quadrupole couplings of various elements lay typically 10% from the measured ones, and within 25% four times in five, though small ones can be far off."}, "notes": ["The gradients are for atoms at rest. Vzz is the tensor's principal value of largest size. A coupling is the size of eQVzz/h, for the isotope's tabulated quadrupole moment Q (Stone, IAEA, INDC(NDS)-0833, 2021). A site's number counts its element's sites in the structure's order.", "Our tests had no ²H. Where water or a CH₃, NH₃ or NH₄ group turns, a measured coupling is an average, and can be far smaller.", "The remaining notes are on the crystal's structure and ground state.", "The gap in r²SCAN is typically 20 to 30% too narrow, by our tests."], "caution": "Some of these results are doubtful; see the notes after them.", "values": {"sites": {"Na1": {"Vzz_1e21_V_per_m2": 0.81, "asymmetry": 0.45, "isotope": "23Na", "quadrupole_coupling_size_MHz": 2.03, "highest_NQR_line_MHz": 1.05}, "Na2": {"Vzz_1e21_V_per_m2": -0.81, "asymmetry": 0.29, "isotope": "23Na", "quadrupole_coupling_size_MHz": 2.04, "highest_NQR_line_MHz": 1.03}, "H": {"Vzz_1e21_V_per_m2": 3.23, "asymmetry": 0.12, "isotope": "2H", "quadrupole_coupling_size_MHz": 0.223, "highest_NQR_line_MHz": 0.174}, "B1": {"Vzz_1e21_V_per_m2": 2.56, "asymmetry": 0.48, "Vzz_axis": "along b", "isotope": "11B", "quadrupole_coupling_size_MHz": 2.51, "highest_NQR_line_MHz": 1.3}, "B2": {"Vzz_1e21_V_per_m2": 2.48, "asymmetry": 0.72, "Vzz_axis": "along b", "isotope": "11B", "quadrupole_coupling_size_MHz": 2.43, "highest_NQR_line_MHz": 1.32}, "B3": {"Vzz_1e21_V_per_m2": -0.3, "asymmetry": 0.22, "Vzz_axis": "at 56° to its shortest bond (to O)", "isotope": "11B", "quadrupole_coupling_size_MHz": 0.294, "highest_NQR_line_MHz": 0.148}, "O1": {"Vzz_1e21_V_per_m2": 7.72, "asymmetry": 0.35, "isotope": "17O", "quadrupole_coupling_size_MHz": 4.78, "highest_NQR_line_MHz": 1.4}, "O2": {"Vzz_1e21_V_per_m2": 8.45, "asymmetry": 0.11, "isotope": "17O", "quadrupole_coupling_size_MHz": 5.23, "highest_NQR_line_MHz": 1.57}, "O3": {"Vzz_1e21_V_per_m2": -6.37, "asymmetry": 0.33, "isotope": "17O", "quadrupole_coupling_size_MHz": 3.94, "highest_NQR_line_MHz": 1.16}, "O4": {"Vzz_1e21_V_per_m2": -6.42, "asymmetry": 0.4, "isotope": "17O", "quadrupole_coupling_size_MHz": 3.97, "highest_NQR_line_MHz": 1.16}, "O5": {"Vzz_1e21_V_per_m2": 8.65, "asymmetry": 0.06, "isotope": "17O", "quadrupole_coupling_size_MHz": 5.36, "highest_NQR_line_MHz": 1.61}, "O6": {"Vzz_1e21_V_per_m2": 11.0, "asymmetry": 0.85, "isotope": "17O", "quadrupole_coupling_size_MHz": 6.84, "highest_NQR_line_MHz": 1.86}}}, "structure": {"cell": {"a": 8.862, "b": 7.11, "c": 9.53}, "sites": [["Na", "4c", 0.0368, 0.25, 0.1696], ["Na", "8d", 0.2285, 0.5022, 0.8031], ["H", "8d", 0.0844, 0.6208, 0.1081], ["B", "4c", 0.1773, 0.25, 0.5196], ["B", "4c", 0.4047, 0.25, 0.0426], ["B", "4c", 0.4857, 0.25, 0.7845], ["O", "4c", 0.061, 0.25, 0.4201], ["O", "4c", 0.1395, 0.25, 0.6597], ["O", "4c", 0.3008, 0.25, 0.1421], ["O", "4c", 0.3211, 0.25, 0.4755], ["O", "4c", 0.3733, 0.25, 0.8994], ["O", "8d", 0.0338, 0.5806, 0.195]], "relaxed_in": "r²SCAN", "starting_structure": "a measured one from the Crystallography Open Database"}, "ground_state": {"method": "r²SCAN", "program": "dft", "energy_above_hull_meV_per_atom": 0, "magnetic_order": "none"}, "notes_on_the_results": {"notes": ["By Löwdin's projections, B1's p orbital along the axis of Vzz holds 0.56 electrons, and the two across it 0.63 each on average; B2's p orbital along the axis of Vzz holds 0.56 electrons, and the two across it 0.63 each on average; B3's p orbital along the axis of Vzz holds 0.57 electrons, and the two across it 0.59 each on average. These counts move charge from anions to cations, so they compare only between sites with like neighbours, and to about 0.03 electron. In our tests an imbalance of under 0.2 electron followed the gradient poorly.", "Where the asymmetry is near 1, Vzz's sign and axis say little."]}, "run_times": {"this_property": ["r²SCAN single point with electric field gradients (60 atoms, 72 k-points): 14 s on 16 vCPUs (AMD EPYC).", "r²SCAN single point (60 atoms, 72 k-points): 28 s on 16 vCPUs (AMD EPYC).", "Together these used 11 vCPU-minutes."]}}